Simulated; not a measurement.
{"material": "amorphous SiO₂/largely crystalline HfO₂ with an oxide layer of 75% Lu and 25% Pm", "family": "dipole layers between amorphous silica and largely crystalline hafnia", "design": {"dopant": "Pm", "codopant": "Lu", "share": 75}, "added_cations_1e14_per_cm2": {"Lu": 5.44, "Pm": 1.81}, "method": "Learned potentials made this structure. NEP89 quenched the two films, and PET-MAD relaxed them, and then, with every mass set to 25 u, melted the middle of the stack at 5000 K, held it at 3200 K for 4.5 ps, cooled it to 1400 K in 9 ps and then to 100 K, and relaxed it. r²SCAN in our DFT code at 500 eV (PAW, Γ point, dipole correction) then relaxed it for up to 12 steps, towards 0.12 eV/Å. Atoms tagged 0 stayed where the potentials put them, and those tagged 2 moved as one body. The undoped stacks' and crystalline oxides' values were calculated beforehand in our DFT code, with the same PAW files. A threshold shift is the vacuum step of a blank, which is the same stack with a layer of HfO₂, less this stack's. The learned potential is poor for open 4f shells, so it melted La in place of Pm, and only the DFT relaxation tells the two apart. There Pm is trivalent, with its 4f electrons held in the core, so their levels are left out of the gap.", "check_against_measurements": "This method missed its check: for six elements, differences between mean shifts were 0.32 V off, where 0.25 was allowed and predicting no change gives 0.44. That supports a large change's direction, and not its size. The other quantities are unchecked. No measured shift was compared for Lu. No measured shift was compared for Pm.", "limits": "There is no silicon channel, gate metal or fixed charge, and the layer was put at the interface by hand. The potentials have no explicit long-range electrostatics. PET-MAD's energies favour large dipoles more than r²SCAN's do, so it probably exaggerates differences between layers. The slab's free faces can set its gap. The melt's height is fixed by an assumed volume for each oxide, which the added thickness mostly repeats.", "note": "This is one small glass. Its step scatters from glass to glass by 0.6 to 1.2 V, depending on the layer, so only the mean of many is a prediction. A state's shares are as our DFT code divides it among the atoms, and another division would give other shares.", "caution": "Some of these results are doubtful; see the notes after them.", "zero_of_the_shifts": "The blank only adds HfO₂ to HfO₂, which should shift nothing, yet its vacuum step lies 0.26 ± 0.05 V from that of the stack with no layer, for an unknown cause. So the zero of these shifts is unsure by about that much, and those from the blank were mostly more negative than the measured ones.", "threshold_shift_of_all_cells_V": {"mean": -0.288, "standard_error": 0.068, "cells": 128, "mean_from_the_stack_with_no_layer": -0.024}, "r2SCAN": {"vacuum_step_hafnia_less_silica_eV": -1.072, "slab_gap_eV": 4.279, "highest_filled_state_shares": {"O": 0.94, "Si": 0.0, "Hf": 0.03, "Lu": 0.03, "Pm": 0.0}, "lowest_empty_state_shares": {"O": 0.41, "Si": 0.0, "Hf": 0.56, "Lu": 0.02, "Pm": 0.0}, "threshold_shift_V": -0.311, "largest_force_left_eV_per_angstrom": 0.091, "dopants": {"Lu": {"effective_coordination_number": 4.75, "oxygen_bond_angstrom": 2.182, "share_of_its_oxygens_on_Si": 0.36, "share_of_its_oxygens_on_Hf": 0.5}, "Pm": {"effective_coordination_number": 4.99, "oxygen_bond_angstrom": 2.354, "share_of_its_oxygens_on_Si": 0.27, "share_of_its_oxygens_on_Hf": 0.64}}, "Si_O_Si_bridges": 43, "oxygens_on_one_Si": 10, "O_O_bonds": 0}, "structure_from_the_learned_potentials": {"cell_angstrom": [10.5, 10.5, 29.0], "elements": "O O O O O O O O Si O Si O O O Si O Si O O Si O Si O O Si Si Si O O O Si O O O Si O Si O O O Si O O O O O O O O Si Si Si Si O Si O O O O Si O O Si O Si O Si O O O Si Si Hf O O Hf Hf O O O O Hf O O O O O Hf O Hf O O O O Hf O O Hf O Hf O Hf O O O O O O Hf O O O O Hf Hf Hf O Hf O O Hf O O O Hf O Hf O O O Hf Hf O O Hf O Hf O O O Hf O Hf O Lu O O Lu O O Lu Pm O Lu O Lu O O O O O Lu O Pm", "tags": "00101010110110110010100000011110010101010110100010100010111100111010101121212222121221211112112121121212221122221211212211212212212211211112121111111111111111111111", "positions_angstrom": [[5.346, 7.885, 5.392], [6.791, 5.822, 5.792], [7.146, 10.034, 10.428], [0.037, 2.566, 6.608], [6.732, 6.142, 13.074], [3.437, 4.273, 8.026], [0.327, 3.812, 11.769], [1.665, 0.792, 5.639], [4.059, 8.9, 11.267], [7.233, 2.032, 10.044], [1.586, 2.216, 6.402], [7.415, 4.608, 9.993], [3.803, 10.438, 11.517], [2.336, 8.826, 7.138], [7.85, 0.66, 9.468], [3.616, 2.099, 10.018], [7.77, 0.373, 6.24], [4.191, 5.452, 5.768], [8.316, 3.212, 12.098], [1.474, 7.513, 7.614], [8.326, 10.362, 15.293], [8.383, 5.905, 6.062], [7.542, 0.557, 7.836], [5.347, 9.317, 7.588], [9.937, 8.491, 5.852], [5.214, 8.133, 8.703], [2.143, 9.734, 5.777], [1.727, 3.775, 9.65], [8.512, 1.012, 17.479], [4.041, 8.562, 9.683], [0.059, 10.381, 10.863], [5.153, 6.782, 7.787], [8.458, 3.424, 7.927], [2.401, 1.836, 12.506], [2.932, 2.97, 8.842], [5.521, 8.503, 11.857], [5.375, 6.476, 6.19], [8.152, 7.788, 11.625], [8.534, 5.994, 7.687], [2.726, 7.975, 11.682], [9.028, 3.075, 6.429], [8.738, 7.695, 14.128], [9.944, 5.059, 9.552], [8.937, 9.77, 5.941], [0.326, 8.721, 10.732], [9.098, 7.178, 5.315], [3.725, 9.862, 5.336], [1.899, 6.135, 6.835], [9.446, 0.41, 9.783], [8.52, 4.809, 8.797], [6.897, 8.525, 10.924], [2.922, 4.879, 6.596], [5.168, 9.394, 5.959], [10.449, 7.977, 7.306], [8.174, 6.759, 12.914], [0.84, 8.941, 5.073], [6.528, 7.758, 9.56], [1.475, 0.548, 10.408], [10.194, 0.086, 12.411], [2.803, 1.173, 11.137], [6.382, 10.398, 5.526], [2.355, 1.893, 7.788], [1.461, 7.607, 10.65], [5.768, 3.39, 11.97], [7.059, 3.329, 11.037], [8.192, 1.866, 5.732], [7.472, 10.466, 16.714], [2.261, 3.598, 5.804], [1.809, 7.249, 9.143], [8.988, 4.465, 5.577], [0.688, 4.649, 10.459], [9.569, 3.907, 12.778], [3.916, 2.485, 23.502], [1.521, 7.714, 20.333], [2.626, 4.238, 23.872], [6.724, 4.317, 16.808], [1.25, 4.237, 22.402], [0.128, 9.487, 22.106], [7.908, 5.98, 21.912], [7.902, 9.482, 21.911], [5.749, 2.828, 17.843], [3.912, 9.485, 23.503], [5.237, 4.909, 15.602], [5.381, 5.986, 22.104], [5.066, 7.735, 23.923], [1.57, 6.09, 18.234], [2.654, 9.485, 21.92], [10.409, 4.556, 18.419], [7.275, 9.233, 17.848], [7.614, 5.721, 19.676], [6.507, 4.18, 20.35], [7.872, 7.734, 23.864], [0.985, 6.976, 14.495], [6.28, 6.041, 18.254], [1.249, 7.738, 22.404], [10.256, 7.786, 16.734], [2.621, 0.735, 23.874], [7.862, 9.718, 19.793], [6.929, 7.876, 20.114], [3.918, 5.985, 23.5], [2.854, 9.849, 15.637], [6.501, 4.237, 22.397], [3.967, 7.464, 19.492], [10.313, 7.738, 23.927], [5.068, 4.236, 23.925], [2.624, 7.738, 23.876], [3.776, 3.965, 19.606], [1.291, 4.343, 20.239], [9.161, 9.485, 23.495], [2.658, 5.989, 21.919], [0.13, 2.487, 22.106], [5.377, 9.487, 22.107], [8.372, 4.31, 18.36], [9.162, 2.486, 23.496], [0.265, 7.854, 18.745], [3.992, 0.626, 16.577], [5.064, 0.736, 23.927], [5.473, 2.51, 19.7], [7.871, 0.738, 23.86], [10.311, 0.736, 23.924], [5.547, 8.001, 18.345], [10.399, 4.688, 16.458], [7.874, 4.238, 23.873], [1.696, 9.261, 18.189], [6.494, 0.737, 22.395], [7.904, 2.494, 21.912], [2.955, 9.742, 19.731], [0.133, 5.988, 22.111], [10.315, 4.235, 23.926], [3.955, 1.19, 20.027], [1.247, 0.737, 22.402], [9.162, 5.984, 23.498], [1.432, 0.633, 20.225], [5.023, 7.799, 16.522], [6.496, 7.737, 22.394], [9.543, 6.336, 19.346], [9.713, 6.311, 15.504], [6.713, 0.8, 20.2], [2.966, 4.228, 13.831], [2.656, 2.483, 21.92], [2.806, 5.83, 19.829], [5.378, 2.487, 22.107], [2.286, 2.455, 19.67], [0.45, 2.645, 18.557], [5.043, 3.424, 14.042], [2.586, 1.428, 17.852], [9.719, 9.55, 19.21], [5.854, 6.762, 14.877], [7.148, 3.086, 15.298], [7.793, 5.904, 15.915], [2.408, 6.099, 13.235], [2.71, 7.724, 16.184], [5.979, 0.361, 16.315], [0.432, 0.633, 17.85], [9.307, 5.523, 13.071], [1.86, 2.48, 14.34], [0.413, 1.019, 15.676], [1.196, 6.076, 11.217], [3.839, 2.013, 15.144], [3.852, 7.094, 14.229], [4.423, 9.748, 18.344], [8.953, 2.017, 15.495], [10.127, 3.175, 14.09], [10.331, 9.496, 14.365]]}, "structure_after_r2SCAN": {"cell_angstrom": [10.5, 10.5, 29.0], "elements": "O O O O O O O O Si O Si O O O Si O Si O O Si O Si O O Si Si Si O O O Si O O O Si O Si O O O Si O O O O O O O O Si Si Si Si O Si O O O O Si O O Si O Si O Si O O O Si Si Hf O O Hf Hf O O O O Hf O O O O O Hf O Hf O O O O Hf O O Hf O Hf O Hf O O O O O O Hf O O O O Hf Hf Hf O Hf O O Hf O O O Hf O Hf O O O Hf Hf O O Hf O Hf O O O Hf O Hf O Lu O O Lu O O Lu Pm O Lu O Lu O O O O O Lu O Pm", "tags": "00101010110110110010100000011110010101010110100010100010111100111010101121212222121221211112112121121212221122221211212211212212212211211112121111111111111111111111", "positions_angstrom": [[5.346, 7.885, 5.392], [6.791, 5.822, 5.792], [7.148, 10.068, 10.396], [0.037, 2.566, 6.608], [6.737, 6.298, 13.167], [3.437, 4.273, 8.026], [0.3, 3.891, 11.778], [1.665, 0.792, 5.639], [4.069, 8.956, 11.261], [7.303, 2.073, 10.096], [1.586, 2.216, 6.402], [7.419, 4.648, 9.987], [3.806, 10.486, 11.549], [2.336, 8.826, 7.138], [7.875, 0.699, 9.468], [3.653, 2.113, 9.999], [7.77, 0.373, 6.24], [4.191, 5.452, 5.768], [8.299, 3.362, 12.171], [1.474, 7.513, 7.614], [8.287, 10.578, 15.265], [8.383, 5.905, 6.062], [7.542, 0.557, 7.836], [5.347, 9.317, 7.588], [9.937, 8.491, 5.852], [5.214, 8.133, 8.703], [2.143, 9.734, 5.777], [1.746, 3.784, 9.681], [8.472, 1.302, 17.441], [4.056, 8.62, 9.679], [0.086, 10.424, 10.862], [5.153, 6.782, 7.787], [8.458, 3.424, 7.927], [2.448, 1.965, 12.482], [2.932, 2.97, 8.842], [5.532, 8.559, 11.849], [5.375, 6.476, 6.19], [8.154, 7.817, 11.56], [8.534, 5.994, 7.687], [2.728, 8.025, 11.646], [9.028, 3.075, 6.429], [8.744, 7.956, 14.05], [9.961, 5.054, 9.522], [8.937, 9.77, 5.941], [0.348, 8.777, 10.654], [9.098, 7.178, 5.315], [3.725, 9.862, 5.336], [1.899, 6.135, 6.835], [9.469, 0.451, 9.782], [8.52, 4.809, 8.797], [6.897, 8.566, 10.894], [2.922, 4.879, 6.596], [5.168, 9.394, 5.959], [10.449, 7.977, 7.306], [8.171, 6.917, 12.926], [0.84, 8.941, 5.073], [6.526, 7.77, 9.551], [1.498, 0.611, 10.425], [10.238, 0.106, 12.412], [2.83, 1.234, 11.143], [6.382, 10.398, 5.526], [2.355, 1.893, 7.788], [1.467, 7.651, 10.615], [5.76, 3.484, 11.942], [7.076, 3.392, 11.055], [8.192, 1.866, 5.732], [7.439, 10.747, 16.676], [2.261, 3.598, 5.804], [1.849, 7.247, 9.129], [8.988, 4.465, 5.577], [0.702, 4.686, 10.456], [9.568, 4.09, 12.8], [3.921, 2.922, 23.442], [1.511, 8.151, 20.283], [2.632, 4.675, 23.812], [6.742, 4.683, 16.787], [1.256, 4.674, 22.343], [0.134, 9.924, 22.046], [7.914, 6.417, 21.852], [7.908, 9.919, 21.851], [5.779, 3.2, 17.812], [3.918, 9.922, 23.443], [5.229, 5.235, 15.602], [5.387, 6.423, 22.045], [5.072, 8.172, 23.864], [1.622, 6.565, 18.157], [2.66, 9.922, 21.86], [10.419, 4.955, 18.376], [7.246, 9.532, 17.803], [7.629, 6.146, 19.632], [6.52, 4.606, 20.294], [7.878, 8.171, 23.804], [0.943, 7.398, 14.485], [6.274, 6.424, 18.234], [1.255, 8.175, 22.344], [10.255, 8.256, 16.67], [2.627, 1.172, 23.814], [7.855, 10.131, 19.727], [6.928, 8.29, 20.08], [3.924, 6.422, 23.44], [2.825, 10.188, 15.572], [6.507, 4.673, 22.338], [3.978, 7.906, 19.566], [10.318, 8.175, 23.868], [5.074, 4.672, 23.865], [2.63, 8.175, 23.816], [3.778, 4.393, 19.544], [1.291, 4.785, 20.165], [9.166, 9.922, 23.435], [2.664, 6.426, 21.859], [0.136, 2.924, 22.046], [5.382, 9.924, 22.048], [8.398, 4.707, 18.337], [9.168, 2.923, 23.436], [0.283, 8.268, 18.692], [3.971, 0.929, 16.547], [5.07, 1.173, 23.867], [5.495, 2.919, 19.663], [7.877, 1.175, 23.8], [10.317, 1.173, 23.864], [5.505, 8.36, 18.337], [10.452, 5.14, 16.429], [7.88, 4.675, 23.813], [1.728, 9.653, 18.126], [6.5, 1.174, 22.335], [7.91, 2.931, 21.852], [2.96, 10.137, 19.693], [0.139, 6.425, 22.051], [10.321, 4.671, 23.866], [3.954, 1.618, 19.964], [1.253, 1.174, 22.342], [9.168, 6.421, 23.438], [1.437, 1.052, 20.157], [4.851, 8.072, 16.558], [6.502, 8.174, 22.334], [9.559, 6.757, 19.265], [9.674, 6.72, 15.531], [6.715, 1.215, 20.142], [2.941, 4.458, 13.799], [2.662, 2.92, 21.861], [2.82, 6.244, 19.774], [5.384, 2.924, 22.047], [2.305, 2.867, 19.585], [0.456, 3.049, 18.485], [5.064, 3.739, 14.029], [2.586, 1.82, 17.778], [9.718, 9.944, 19.173], [5.764, 7.109, 14.874], [7.193, 3.457, 15.285], [7.771, 6.321, 15.946], [2.314, 6.336, 13.275], [2.618, 8.094, 16.124], [5.966, 0.68, 16.261], [0.421, 1.007, 17.835], [9.322, 5.707, 13.064], [1.893, 2.666, 14.299], [0.363, 1.246, 15.653], [1.179, 6.135, 11.2], [3.877, 2.32, 15.121], [3.768, 7.366, 14.226], [4.443, 10.145, 18.326], [8.894, 2.239, 15.421], [10.147, 3.408, 14.13], [10.309, 9.752, 14.451]]}, "notes_on_the_results": {"known_limit": "Where our DFT code holds a lanthanide's 4f shell in the core, it uses pslibrary's PAW files with an added f projector. That projector was set by agreement with VASP, so a repeat in VASP isn't wholly independent. "}, "run_times": ["melt and quench of 2 cells with the learned potential PET-MAD, 64 runs (164 atoms): 2,552 to 5,030 s each on 4 vCPUs (AMD EPYC, Intel Xeon).", "r²SCAN relaxation in our DFT code, 128 runs (164 atoms): 147 to 1,136 s each on 16 vCPUs (AMD EPYC, Intel Xeon).", "HSE06 single point in our DFT code, 4 runs (164 atoms): 464 to 1,301 s each on 16 vCPUs (AMD EPYC, Intel Xeon)."]}